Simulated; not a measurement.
{"formula": "NbSb3O8", "space_group": "Pc", "property": "relaxed structure and formation energy", "method": {"name": "r²SCAN", "program": "dft", "known_error": "On oxides and halides in our tests, it missed measured formation enthalpies by 0.07 eV per atom and volumes by 1% on average. Its competing phases and elements may have used any of our builds. Put on one zero, their energies agreed within 0.13 meV per atom in nine of ten, but about one magnetic run in fifty ended in another state."}, "notes": ["A learned potential took the relaxation's first steps, and DFT finished it. No distortion of lower symmetry was looked for, except any that an order of spins or orbitals brings, so the crystal may be unstable against one.", "The values with spin–orbit coupling rest on a further run, with no atom moved. All the others leave it out.", "The hull is built from a list of measured and predicted phases of these elements, in the same method. Most of those were relaxed by a learned potential and then loosely by DFT, which in a few left the potential's cell as it was.", "In our tests the cohesive energies of 22 transition metals missed by 0.4 eV per atom on average, and a compound carries its elements' errors in proportion.", "A label such as Sb1 counts that element's sites, in the structure's order.", "The formation energy is relative to bcc Nb, rhombohedral Sb and O₂ molecules.", "The relaxed crystal is itself among the listed phases, one from the Materials Project.", "The gap in r²SCAN is typically 20 to 30% too narrow, by our tests."], "caution": "Some of these results are doubtful; see the notes after them.", "structure": {"cell": {"a": 4.893, "b": 5.511, "c": 12.837, "beta": 112.31}, "sites": [["Nb", "2a", 0, 0.1232, 0], ["Sb", "2a", 0.2885, 0.2167, 0.7496], ["Sb", "2a", 0.5149, 0.3792, 0.5067], ["Sb", "2a", 0.7061, 0.2745, 0.2558], ["O", "2a", 0.1741, 0.3951, 0.9601], ["O", "2a", 0.2442, 0.1072, 0.4571], ["O", "2a", 0.3276, 0.0998, 0.1641], ["O", "2a", 0.4995, 0.3991, 0.6649], ["O", "2a", 0.5128, 0.4291, 0.3523], ["O", "2a", 0.6865, 0.0697, 0.8525], ["O", "2a", 0.7651, 0.3306, 0.0603], ["O", "2a", 0.8597, 0.1683, 0.5649]], "relaxed_in": "r²SCAN", "before_relaxation": {"source": "a calculated one from the Materials Project", "space_group": "Pc", "cell": {"a": 4.902, "b": 5.52, "c": 12.808, "beta": 112.14}, "sites": [["Nb", "2a", 0, 0.1227, 0], ["Sb", "2a", 0.2892, 0.2181, 0.7507], ["Sb", "2a", 0.5143, 0.3796, 0.5065], ["Sb", "2a", 0.7056, 0.2743, 0.2544], ["O", "2a", 0.171, 0.3987, 0.9585], ["O", "2a", 0.2469, 0.1067, 0.4552], ["O", "2a", 0.3267, 0.0997, 0.1645], ["O", "2a", 0.4966, 0.3996, 0.6642], ["O", "2a", 0.5145, 0.4326, 0.3521], ["O", "2a", 0.6853, 0.0671, 0.8508], ["O", "2a", 0.7596, 0.3287, 0.0614], ["O", "2a", 0.8611, 0.172, 0.5658]]}}, "values": {"formation_energy_eV_per_atom": -1.897, "energy_above_hull_meV_per_atom": 3, "cohesive_energy_eV_per_atom": 4.96, "band_gap_eV": 2.46, "gap_is_direct": false, "least_direct_gap_eV": 2.74, "density_g_per_cm3": 6.08, "volume_Å3_per_atom": 13.34, "magnetic_order": "none", "formation_energy_with_spin_orbit_eV_per_atom": -1.887, "band_gap_with_spin_orbit_eV": 2.45, "least_direct_gap_with_spin_orbit_eV": 2.73, "dimensions_of_bonding": 3, "is_polar": true, "nearest_neighbours_Å": {"Nb–O": 1.89, "Sb–O": 1.94}, "neighbours": {"Nb": "6 O at 1.89 to 2.11 Å [NbO₆ octahedron, uneven bonds, angles 78 to 97°]", "Sb1": "5 O (3 at 2.03 to 2.11 and 2 at 2.38 to 2.51 Å)", "Sb2": "6 O at 1.94 to 2.06 Å [SbO₆ octahedron, angles 82 to 98°]", "Sb3": "5 O (4 at 2.01 to 2.29 and 1 at 2.65 Å) [1 more O at 3.05 Å]", "O1 and O2": "1 Nb at 1.89 to 1.96 Å and 1 Sb at 1.94 to 1.98 Å (Nb–O–Sb 145 to 146°)", "O3 and O6": "2 Sb at 2.02 to 2.29 Å and 1 Nb at 1.95 to 2.11 Å", "O4": "3 Sb (1 at 2.03, 1 at 2.06 and 1 at 2.17 Å)", "O5": "3 Sb (1 at 2.00, 1 at 2.01 and 1 at 2.38 Å, the nearest two 137° apart)", "O7": "2 Sb at 1.97 and 2.65 Å and 1 Nb at 1.98 Å", "O8": "2 Sb at 1.95 and 2.51 Å and 1 Nb at 2.04 Å"}, "shortest_distances_of_other_pairs_Å": {"Sb–Sb": 3.37, "Nb–Sb": 3.51}, "lowest_mixture_of_other_formulas": [{"formula": "SbO2", "space_group": "C2/c", "share_of_atoms": 0.5, "formation_energy_eV_per_atom": -1.499, "structure_is_from": "the Materials Project"}, {"formula": "NbSbO4", "space_group": "Pna2_1", "share_of_atoms": 0.5, "formation_energy_eV_per_atom": -2.302, "structure_is_from": "the Materials Project"}], "energy_above_that_mixture_meV_per_atom": 3}, "notes_on_the_results": {"notes": ["Through its 6 O, Nb shares an edge with 1 Sb, and corners with 8 Sb. Through its 5 O, Sb1 shares edges with 1 Nb and 2 Sb, and corners with 1 Nb and 3 Sb (Sb–O–Sb 119 to 136°). Through its 6 O, Sb2 shares an edge with 1 Sb, and corners with 4 Nb and 4 Sb (Sb–O–Sb 119 to 137°). Through its 5 O, Sb3 shares edges with 3 Sb, and corners with 3 Nb and 1 Sb (Sb–O–Sb 137°).", "Learned potentials relaxed some other structures of this formula and put them higher, and DFT didn't calculate them, so one may still be lower. The nearest is in space group P1, and is estimated to lie about 10 meV per atom higher.", "No moments survive from a start with parallel spins.", "The band gap is indirect, from Γ to the zone-boundary point k = (0.5, 0.5, 0). The least direct gap lies at the zone-boundary point k = (0.5, 0.5, 0). Here k is in the reciprocal axes of the conventional cell."]}, "run_times": {"relaxation_and_ground_state": ["The learned potential PET-MAD, first guess at the structure, which DFT may not use (24 atoms): 17 s on 4 vCPUs (AMD EPYC).", "r²SCAN single point, 2 runs (24 atoms): 18 s (24 k-points) and 37 s (32 k-points, spin-polarised) on 4 vCPUs (AMD EPYC).", "r²SCAN single point (24 atoms, 120 k-points): 22 s on 16 vCPUs (AMD EPYC).", "r²SCAN relaxation (24 atoms, 32 k-points, 7 steps): 14 s on 16 vCPUs (AMD EPYC).", "r²SCAN single point with band energies, 2 runs (24 atoms, 32 k-points): 15 s (bands at 22 k-points) and 24 s (bands at 74 k-points) on 16 vCPUs (AMD EPYC).", "r²SCAN single point with band energies (24 atoms, 32 k-points, bands at 10 k-points): 25 s on 4 vCPUs (AMD EPYC).", "r²SCAN+SOC single point with band energies (24 atoms, 24 k-points, bands at 12 k-points): 24 s on 16 vCPUs (AMD EPYC).", "Together these used 33 vCPU-minutes."]}}